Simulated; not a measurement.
{"formula": "K2PtBr4", "space_group": "P4/mmm", "property": "large polarons", "method": {"name": "r²SCAN+rVV10, by Fröhlich's model and Feynman's solution of it, from the band masses, the Born charges and the vibrations at Γ, with the response to a field in r²SCAN", "program": "dft", "known_error": "In our tests on six simple semiconductors and halides, the electrons' coupling lay within 20% of the value that follows from measurements in five (listed by Devreese, arXiv:cond-mat/0004497) and was half of it in CuCl (whose measured phonon we took from memory), and holes, edges of d or f bands and compounds of Pb, Bi or Po weren't tested."}, "notes": ["Spin–orbit coupling is left out. Where an edge is made of the levels of Pt or Br, other than s levels, it can change that carrier's mass severalfold, and the other values change with the mass.", "Masses are in electron masses, at the polar phonons' energy from each band edge, and α is the Fröhlich coupling. The model leaves out short-range forces, which can trap a carrier whatever its α.", "The remaining notes are on the crystal's structure and ground state.", "In our tests on compounds of Rh, Ir, Pd, Pt or Au with oxygen or a halogen, the gap in r²SCAN+rVV10 was typically 30 to 50% narrower than HSE06's, which may itself be too wide.", "With spin–orbit coupling a gap in r²SCAN+rVV10 is usually too narrow, so it needn't be nearer the real one than the gap without."], "values": {"electron_frohlich_coupling": 3.45, "electron_polaron_binding_meV": 59, "electron_polaron_mass_m_e": 1.8, "hole_frohlich_coupling": null, "hole_polaron_binding_meV": null, "hole_polaron_mass_m_e": null, "mean_longitudinal_polar_phonon_meV": 16}, "structure": {"cell": {"a": 7.329, "c": 4.235}, "sites": [["K", "2e", 0, 0.5, 0.5], ["Pt", "1a", 0, 0, 0], ["Br", "4j", 0.2364, 0.2364, 0]], "relaxed_in": "r²SCAN+rVV10", "starting_structure": "a calculated one from the Materials Project"}, "ground_state": {"method": "r²SCAN+rVV10", "program": "dft", "energy_above_hull_meV_per_atom": 36, "magnetic_order": "none"}, "notes_on_the_results": {"notes": ["ε∞ is 3.02 and ε₀ is 5.03, and 1/ε∞ − 1/ε₀, as a mean over directions, is 0.132. The longitudinal polar modes that screen most lie between 11 and 19 meV.", "Electrons, at M: the conductivity mass is 0.67, and α uses ⟨√m⟩² = 0.80. Summed over the polar modes, α is 3.45, and with a mean phonon of 16 meV the length √(ħ/2mω) is 17.1 Å. The polaron is bound by 59.1 meV, and its mass is 1.8. With the band's anisotropy, the coupling is taken to add to the polaron's mass as α = 4.19 would in a round band. By direction and band, the masses run from about 0.47 to 3.9 or more, so one mass stands for them only roughly.", "Holes, at X: the conductivity mass is 3.2, and α uses ⟨√m⟩² = 3.6. Summed over the polar modes, α is 7.29, and with a mean phonon of 16 meV the length √(ħ/2mω) is 8.2 Å. The polaron is bound by 137 meV, and its mass is 110. With the band's anisotropy, the coupling is taken to add to the polaron's mass as α = 8.15 would in a round band. By direction and band, the masses run from about 1.9 to 8.4 or more, so one mass stands for them only roughly. The polaron's binding and mass are unsure, since so strongly coupled a carrier may well trap itself and hop, which a large polaron's model doesn't describe. None of these numbers for the holes counts as a value, since in r²SCAN+rVV10 another valley at M, or a flat stretch of the band, lies within 0.05 eV of their edge, and the model leaves that out."]}, "run_times": {"this_property": ["r²SCAN+rVV10 finite-difference Γ-point phonons with their ground state (7 atoms, 72 k-points): 19 s on 16 vCPUs (AMD EPYC).", "r²SCAN DFPT permittivity and Born charges with their ground state (7 atoms, 72 k-points, further k-points of its own for the field's response): 30 s on 4 vCPUs (AMD EPYC).", "r²SCAN+rVV10 single point with band energies, 5 runs (7 atoms, 48 k-points): from 5 s (bands at 13 k-points) to 11 s (bands at 56 k-points) on 4 vCPUs, summing to 41 s.", "Together these used 9.8 vCPU-minutes."]}}